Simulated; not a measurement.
{"reaction": "[Ba(H₂O)₉]²⁺ + C₄H₄O₆²⁻ ⇌ [Ba(C₄H₄O₆)(H₂O)₆] + 3 H₂O", "what": "Binding of C₄H₄O₆²⁻, to give Ba(II) with 1 × L-tartrate, at a net charge of 0", "ligand": {"name": "L-tartrate", "as_a_neutral_molecule": "C₄H₆O₆", "SMILES_without_its_movable_protons,_and_with_its_donors_numbered": "[O-:2]C(=[O:3])[C@H]([O-:1])[C@@H]([O-:6])C([O-:4])=[O:5]"}, "about": "An equilibrium in water at 25 °C and infinite dilution, of the sort that decides what wet etches, cleans and polishes dissolve and keep in solution. A complex here has one central atom, and is given in its lowest form found, with whatever number of bound waters that has. Ions and ligands are crossed to fill series, so many of these species would really precipitate, polymerise or react further, or form too slowly to be seen, and none of that is considered.", "series": ["Binding of C₄H₄O₆²⁻, to give M(II) with 1 × L-tartrate, at a net charge of 0", "Binding of L, with a charge of −2, to give Ba(II) with 1 × L, at a net charge of 0", "Binding of C₄H₄O₆²⁻, to give Ba(II) with n × L-tartrate, at a net charge of +2 − 2n"], "method": {"solvent": "There are two models of the water, both inside a continuum. The fuller one gives each solute 12 explicit outer waters, beyond any that are bound to its centre. The other has no outer waters. The continuum has no hydrogen bonds, and hydrates small or highly charged ions too weakly, so without outer waters a reaction that neutralises charge is often too favourable by many powers of ten.", "structures": "The learned potential OrbMol-v2, with a cheap continuum and corrections from DFT, searched the number of bound waters, the donors, the protons' places, the shape and the conformation. The lowest forms were then relaxed in B3LYP-D4 by PySCF, in C-PCM water with SMD's radii, with def2-SVP on H to F, def2-TZVP on heavier atoms (less the main groups' f functions), and diffuse functions on N, chalcogens and halogens. They were ranked by their free energy in ωB97M-V, the main method, less 8 kJ/mol for each bound water, which is our estimate of its gain from outer waters. The lowest was given outer waters, as were any close second and any likely form with one or two more bound waters, which may last only among outer ones. The lowest of those was then taken, by that method and the potential's vibrations, or by DFT's own where those were in doubt. It's used in every method. The model with no outer waters uses the form from which that cluster was begun, which needn't be its own lowest. Except under its clusters, a species is described below as it is with no outer waters.", "outer_waters": "The learned potential searched about 250 arrangements of the outer waters on that form, and B3LYP-D4 relaxed the whole of the likeliest cluster in which the solute keeps its protons and ligands. Its vibrations are from one-sided differences of DFT's forces, less the potential's estimate of their anharmonic error. A solute X has the chemical potential of X(H₂O)₁₂, less that of (H₂O)₁₂ at a twelfth of the liquid's concentration. One minimum so stands for the liquid's many arrangements. Bound waters may come off as it relaxes, which leaves more than 12 outer ones, and those further ones are subtracted at water's own chemical potential. The solute's conformation isn't searched again among the waters, so it may keep an inner hydrogen bond that they would really open. A free ligand, or an ion with only water's ligands, usually has the mean of two or three independent searches. Any CCSD(T) value with outer waters is ωB97M-V's, plus what CCSD(T) changes in the reaction without them, in which each proton is for this counted as H₃O⁺ less H₂O. There is none if a species has another form among the waters.", "free_energies": "All methods share the terms for nuclear motion: a rigid rotor with B3LYP-D4's unscaled harmonic vibrations, from differences of its forces, with Grimme's free-rotor entropy for modes under about 100 cm⁻¹. Small imaginary wavenumbers, which waters' nearly free turns often give, count as real. The terms include the spin's multiplicity and the symmetry number, which for a complex and its clusters is that of its donors on the nearest ideal polyhedron, halved if it's chiral and its ligand isn't. A linear complex has the whole molecule's, if that is larger. Other forms, conformers and orbital degeneracy aren't counted. Solutes are at 1 mol/L, and water is the pure liquid.", "energies": "Final energies are single points by PySCF, in the def2-TZVPD basis with density fitting, in SMD's continuum of water at 25 °C, with SMD18's radii for Br and I and at least 2 Å for each metal. Elements past Kr have def2's scalar-relativistic core potentials, and there is no other relativity, no spin–orbit coupling and no counterpoise correction. The second continuum is C-PCM, with 1.2 times the van der Waals radii (1.32 Å for H, and at least 2.4 Å for metals) and no surface tensions. The values in a vacuum are on the same structures. There most ions with two or more negative charges don't bind their last electrons, which only the basis holds in. Ba's radius in SMD is set to 2.68 Å, from Mantina and colleagues (doi:10.1021/jp8111556), in place of PySCF's default of 2.49 Å.", "water": "With outer waters, a water molecule's chemical potential is the step from (H₂O)₁₂ to (H₂O)₁₃, by the means of about 16 searches of each. Without them, it's that of one molecule in the continuum, at 55.34 mol/L.", "properties": "Charges, spins and Wiberg's bond orders are of ωB97M-V's orbitals in SMD, in intrinsic atomic orbitals that are built on the free atoms' Hartree–Fock orbitals. The frontier levels are that calculation's too, where the lowest empty one is often a diffuse state, and the dipole is about the centre of mass.", "tests": "Of 464 species that were searched again with twice the starts, 13 came out over 14 kJ/mol lower with outer waters, which is 2.5 powers of ten in a constant, and 13 as much higher. The largest fall was 25 kJ/mol. Of 925 searches of outer waters on ions that had several, 1 ended over 25 kJ/mol above their middle one, or the lower of two. Such a stray is left out, but wouldn't be noticed in a complex with a ligand, which nearly always has only one. In 189 reactions with no outer waters, ωB97M-V/def2-QZVPPD was 2.9 kJ/mol from the main method on average (4.2% of their free energies' mean size). In 189 reactions with no outer waters, ωB97M-V by Psi4 was 0.9 kJ/mol from the main method on average (1.3% of their free energies' mean size).", "runs": "The runs below include those on rival forms, whose warnings needn't apply to the forms that are used."}, "results": [{"model": "with 12 outer waters", "equation": "[Ba(H₂O)₉]²⁺ + C₄H₄O₆²⁻ ⇌ [Ba(C₄H₄O₆)(H₂O)₆] + 3 H₂O", "known_error": "Against 553 binding constants that were measured, or follow from measured constants, ωB97M-V's values with 12 outer waters were 2.5 powers of ten off on average (50% of their mean size), with a mean error of +1.8. The other methods' average misses were: PBE0-D3(BJ) 3.3, r²SCAN-D4 2.9, CCSD(T) 2.5 (on 131). Between like-charged cases that differ only in the ion or the ligand, the 2741 changes were off by 67% of their measured mean size, and 92% of the 1754 of a power of ten or more had the right sign. Within one oxidation state, the 2708 changes were off by 67% of their measured mean size, and 92% of the 1736 of a power of ten or more had the right sign. The check of ωB97M-V, whose marks were 2 powers of ten, 50% and 85%, was missed. For the 80 with a ligand that we class, like this one, as binding by three or more donors, the mean error was +6.2, with a standard deviation of 4.0. For the 77 with this case's charges, the mean error was +2.1, with a standard deviation of 2.1. For the 10 with this ion, the mean error was +0.8, with a standard deviation of 3.5. For the 13 with this ligand, the mean error was +1.7, with a standard deviation of 2.1.", "scatter": "Independent searches of one solute's outer waters scatter by about 6 kJ/mol, which here is a standard deviation of about 1.4 in the value.", "log₁₀ K of binding": {"ωB97M-V": 3.8, "PBE0-D3(BJ)": 6.0, "r²SCAN-D4": 5.1}, "agreement": "The 3 methods agree in sign, and span 2.2, or 58% of ωB97M-V's value. They share the structures and the model of the water, whose errors aren't in that spread."}, {"model": "with no outer waters", "equation": "[Ba(H₂O)₉]²⁺ + C₄H₄O₆²⁻ ⇌ [Ba(C₄H₄O₆)(H₂O)₆] + 3 H₂O", "known_error": "Against 553 binding constants that were measured, or follow from measured constants, ωB97M-V's values with no outer waters were 9.3 powers of ten off on average (185% of their mean size), with a mean error of +9.3. The other methods' average misses were: PBE0-D3(BJ) 10.0, r²SCAN-D4 10.1, LC-ωPBE-D3(BJ) 10.4, CCSD(T) 9.1 (on 188). Between like-charged cases that differ only in the ion or the ligand, the 2741 changes were off by 121% of their measured mean size, and 93% of the 1754 of a power of ten or more had the right sign. Within one oxidation state, the 2708 changes were off by 120% of their measured mean size, and 93% of the 1736 of a power of ten or more had the right sign. The check of ωB97M-V, whose marks were 2 powers of ten, 50% and 85%, was missed. For the 80 with a ligand that we class, like this one, as binding by three or more donors, the mean error was +16.8, with a standard deviation of 9.9. For the 77 with this case's charges, the mean error was +10.2, with a standard deviation of 3.4. For the 10 with this ion, the mean error was +4.3, with a standard deviation of 5.2. For the 13 with this ligand, the mean error was +6.7, with a standard deviation of 3.4.", "log₁₀ K of binding": {"ωB97M-V": 4.8, "PBE0-D3(BJ)": 4.9, "r²SCAN-D4": 4.3, "LC-ωPBE-D3(BJ)": 5.2}, "agreement": "The 4 methods agree in sign, and span 0.9, or 19% of ωB97M-V's value. They share the structures and the model of the water, whose errors aren't in that spread.", "in_another_continuum": {"ωB97M-V in C-PCM": 6.2}}], "free_energy's_parts_kJ_per_mol": {"ωB97M-V energy in a vacuum": -1168.8, "ωB97M-V SMD solvation": 1150.2, "B3LYP-D4 nuclear motion, with spin and symmetry": -8.9, "total with no outer waters": -27.5, "ωB97M-V change to the model with outer waters": 6.0, "total with 12 outer waters": -21.5}, "species": [{"species": "[Ba(H₂O)₉]²⁺", "spin": "singlet", "coordination_number": 9, "shape": "tricapped trigonal prismatic", "bonds_to_the_centre": [{"donor": "H₂O", "B3LYP-D4_lengths_Å": [2.837, 2.84, 2.84, 2.843, 2.843, 2.843, 2.853, 2.855, 2.857], "ωB97M-V_bond_orders": [0.04, 0.04, 0.04, 0.04, 0.04, 0.04, 0.04, 0.04, 0.04]}], "ωB97M-V_charges_e": {"Ba": 1.83, "H₂O, on average": 0.02}, "most_positive_proton": {"on": "O", "ωB97M-V_charge_e": 0.421, "B3LYP-D4_bond_length_Å": 0.969}, "ωB97M-V_levels_eV": {"highest filled": -11.929, "lowest empty": 0.195}, "ωB97M-V_dipole_D": 3.7, "ωB97M-V_SMD_solvation_energy_kJ_per_mol": -777.5, "B3LYP-D4_zero_point_energy_kJ_per_mol": 541.3, "B3LYP-D4_symmetric_stretch_of_the_bonds_to_the_centre_cm⁻¹": 205, "symmetry_number": 6, "searched": {"relaxations by the learned potential": 132, "constitutions ranked by DFT": 6, "forms that DFT began to relax": 6}, "other_forms": [{"form": "[Ba(H₂O)₈]²⁺", "spin": "singlet", "shape": "square antiprismatic", "donors": {"H₂O": 8}, "free_energy_above_it_with_no_outer_waters_kJ_per_mol": {"ωB97M-V": -0.6, "PBE0-D3(BJ)": -3.5, "r²SCAN-D4": 1.4, "LC-ωPBE-D3(BJ)": -4.7}}, {"form": "[Ba(H₂O)₇]²⁺", "spin": "singlet", "shape": "capped trigonal prismatic", "donors": {"H₂O": 7}, "free_energy_above_it_with_no_outer_waters_kJ_per_mol": {"ωB97M-V": 2.5, "PBE0-D3(BJ)": -2.9, "r²SCAN-D4": 5.3, "LC-ωPBE-D3(BJ)": -4.9}}], "forms_compared_with_outer_waters": {"about": "Each is from its own search, and as DFT left it. Their free energies are by ωB97M-V and the learned potential's vibrations, and are unsure by about 10 kJ/mol. ", "forms": [{"form": "[Ba(H₂O)₉]²⁺", "spin": "singlet", "shape": "capped square antiprismatic", "donors": {"H₂O": 9}, "free_energy_kJ_per_mol": 0}, {"form": "[Ba(H₂O)₈]²⁺", "spin": "singlet", "shape": "square antiprismatic", "donors": {"H₂O": 8}, "free_energy_kJ_per_mol": 4}]}, "its_clusters_with_outer_waters": [{"hydrogen_bonds_given_to_the_outer_waters": 17, "hydrogen_bonds_taken_from_them": 6, "ωB97M-V_charge_on_them_e": 0.55, "B3LYP-D4_bonds_to_the_centre_Å": {"H₂O": [2.805, 2.842, 2.847, 2.872, 2.889, 2.909, 2.936, 2.967, 2.967]}, "ωB97M-V_chemical_potential_less_that_with_no_outer_waters_kJ_per_mol": 20.3}, {"hydrogen_bonds_given_to_the_outer_waters": 15, "hydrogen_bonds_taken_from_them": 7, "ωB97M-V_charge_on_them_e": 0.37, "B3LYP-D4_bonds_to_the_centre_Å": {"H₂O": [2.824, 2.869, 2.894, 2.898, 2.91, 2.918, 2.924, 2.926, 2.927]}, "ωB97M-V_chemical_potential_less_that_with_no_outer_waters_kJ_per_mol": 21.2}]}, {"species": "C₄H₄O₆²⁻", "spin": "singlet", "the_ligands'_movable_protons_are_on": {"alcohol O": 2}, "most_positive_proton": {"on": "O", "ωB97M-V_charge_e": 0.388, "B3LYP-D4_bond_length_Å": 0.979}, "ωB97M-V_most_negative_donor's_charge_e": -0.76, "ωB97M-V_levels_eV": {"highest filled": -9.441, "lowest empty": 1.04}, "ωB97M-V_dipole_D": 1.06, "ωB97M-V_SMD_solvation_energy_kJ_per_mol": -818.2, "B3LYP-D4_zero_point_energy_kJ_per_mol": 233.3, "symmetry_number": 2, "searched": {"relaxations by the learned potential": 220, "constitutions ranked by DFT": 2, "forms that DFT began to relax": 2}, "its_clusters_with_outer_waters": [{"hydrogen_bonds_given_to_the_outer_waters": 0, "hydrogen_bonds_taken_from_them": 10, "ωB97M-V_charge_on_them_e": -0.6, "ωB97M-V_chemical_potential_less_that_with_no_outer_waters_kJ_per_mol": -13.2}, {"hydrogen_bonds_given_to_the_outer_waters": 0, "hydrogen_bonds_taken_from_them": 9, "ωB97M-V_charge_on_them_e": -0.59, "ωB97M-V_chemical_potential_less_that_with_no_outer_waters_kJ_per_mol": -13.2}, {"hydrogen_bonds_given_to_the_outer_waters": 0, "hydrogen_bonds_taken_from_them": 9, "ωB97M-V_charge_on_them_e": -0.6, "ωB97M-V_chemical_potential_less_that_with_no_outer_waters_kJ_per_mol": -10.6}]}, {"species": "[Ba(C₄H₄O₆)(H₂O)₆]", "spin": "singlet", "coordination_number": 9, "shape": "distorted tricapped trigonal prismatic", "bonds_to_the_centre": [{"donor": "carboxyl O of C₄H₄O₆", "B3LYP-D4_lengths_Å": [2.77], "ωB97M-V_bond_orders": [0.05]}, {"donor": "alcohol OH of C₄H₄O₆", "B3LYP-D4_lengths_Å": [2.822, 2.94], "ωB97M-V_bond_orders": [0.03, 0.03]}, {"donor": "H₂O", "B3LYP-D4_lengths_Å": [2.817, 2.827, 2.827, 2.832, 2.882, 2.911], "ωB97M-V_bond_orders": [0.04, 0.04, 0.04, 0.04, 0.03, 0.03]}], "ωB97M-V_charges_e": {"Ba": 1.82, "C₄H₄O₆": -1.86, "H₂O, on average": 0.01}, "the_ligands'_movable_protons_are_on": {"alcohol O, bound to the centre": 2}, "most_positive_proton": {"on": "O", "ωB97M-V_charge_e": 0.422, "B3LYP-D4_bond_length_Å": 0.97}, "ωB97M-V_levels_eV": {"highest filled": -9.67, "lowest empty": 0.321}, "ωB97M-V_dipole_D": 30.81, "ωB97M-V_SMD_solvation_energy_kJ_per_mol": -353.0, "B3LYP-D4_zero_point_energy_kJ_per_mol": 604.5, "symmetry_number": 1, "searched": {"relaxations by the learned potential": 264, "constitutions ranked by DFT": 32, "forms that DFT began to relax": 9}, "other_forms": [{"form": "[Ba(C₄H₄O₆)(H₂O)₅]", "spin": "singlet", "shape": "dodecahedral", "donors": {"alcohol OH of C₄H₄O₆": 2, "carboxyl O of C₄H₄O₆": 1, "H₂O": 5}, "the_ligands'_movable_protons_are_on": {"alcohol O, bound to the centre": 2}, "free_energy_above_it_with_no_outer_waters_kJ_per_mol": {"ωB97M-V": -2.4, "PBE0-D3(BJ)": -3.9, "r²SCAN-D4": -0.4, "LC-ωPBE-D3(BJ)": -6.1}}, {"form": "[Ba(C₄H₄O₆)(H₂O)₇]", "spin": "singlet", "shape": "bicapped square antiprismatic", "donors": {"alcohol OH of C₄H₄O₆": 2, "carboxyl O of C₄H₄O₆": 1, "H₂O": 7}, "the_ligands'_movable_protons_are_on": {"alcohol O, bound to the centre": 2}, "free_energy_above_it_with_no_outer_waters_kJ_per_mol": {"ωB97M-V": 19.0, "PBE0-D3(BJ)": 19.6, "r²SCAN-D4": 16.4, "LC-ωPBE-D3(BJ)": 24.8}}], "B3LYP-D4_harmonic_wavenumbers_cm⁻¹": "41i 14 21 33 42 44 46 53 54 59 63 67 77 82 87 104 106 122 130 136 144 149 150 153 157 162 171 175 183 193 203 211 213 223 235 257 275 288 291 305 314 326 338 344 362 453 474 492 532 566 615 640 709 762 797 850 901 908 980 1070 1110 1185 1222 1273 1324 1358 1372 1412 1444 1566 1574 1575 1576 1577 1596 1610 1626 3047 3108 3388 3636 3652 3766 3767 3768 3769 3777 3818 3828 3845 3845 3847 3850", "B3LYP-D4_atoms_Å": "Ba 0.000 0.000 0.000; O -0.464 -0.864 -2.590; C 0.331 -1.699 -3.108; O 0.531 -1.867 -4.333; C 1.177 -2.563 -2.144; O 0.511 -2.631 -0.883; C 2.573 -1.936 -1.999; O 2.433 -0.594 -1.541; C 3.484 -2.748 -1.047; O 3.952 -2.122 -0.050; O 3.700 -3.944 -1.340; H 1.287 -3.567 -2.578; H 3.054 -1.950 -2.993; O 1.865 2.090 0.383; O -2.773 -0.538 0.122; O -1.042 1.759 1.961; O -1.109 2.134 -1.467; O 2.137 -1.017 1.695; O -0.479 -1.871 2.139; H 0.881 -3.354 -0.354; H 3.161 -0.457 -0.905; H 2.813 1.916 0.275; H 1.727 2.960 -0.021; H -3.345 -0.380 -0.645; H -3.068 -1.392 0.475; H -1.865 1.570 2.436; H -0.491 2.239 2.599; H -1.035 2.188 -2.433; H -1.186 3.054 -1.171; H 2.613 -0.444 2.315; H 2.834 -1.419 1.120; H 0.471 -1.837 2.368; H -0.949 -1.674 2.963", "forms_compared_with_outer_waters": {"about": "Each is from its own search, and as DFT left it. Their free energies are by ωB97M-V and B3LYP-D4's vibrations, since the learned potential's were in doubt here.", "forms": [{"form": "[Ba(C₄H₄O₆)(H₂O)₆]", "spin": "singlet", "shape": "capped square antiprismatic", "donors": {"carboxyl O of C₄H₄O₆": 1, "alcohol OH of C₄H₄O₆": 2, "H₂O": 6}, "the_ligands'_movable_protons_are_on": {"alcohol O, bound to the centre": 2}, "free_energy_kJ_per_mol": 0}, {"form": "[Ba(C₄H₄O₆)(H₂O)₆]", "spin": "singlet", "shape": "tricapped trigonal prismatic", "donors": {"alcohol OH of C₄H₄O₆": 2, "carboxyl O of C₄H₄O₆": 1, "H₂O": 6}, "the_ligands'_movable_protons_are_on": {"alcohol O, bound to the centre": 2}, "free_energy_kJ_per_mol": 2}]}, "its_clusters_with_outer_waters": [{"hydrogen_bonds_given_to_the_outer_waters": 10, "hydrogen_bonds_taken_from_them": 10, "ωB97M-V_charge_on_them_e": -0.02, "B3LYP-D4_bonds_to_the_centre_Å": {"alcohol OH of C₄H₄O₆": [2.798, 2.831], "carboxyl O of C₄H₄O₆": [2.852], "H₂O": [2.824, 2.856, 2.865, 2.893, 2.898, 2.927]}, "ωB97M-V_chemical_potential_less_that_with_no_outer_waters_kJ_per_mol": -12.7}], "the_first_cluster's_B3LYP-D4_atoms_Å": "Ba 0.000 0.000 0.000; O -0.521 -1.236 -2.517; C 0.493 -1.707 -3.128; O 0.603 -1.831 -4.363; C 1.702 -2.112 -2.254; O 1.271 -2.316 -0.922; C 2.759 -0.988 -2.333; O 2.138 0.193 -1.846; C 4.027 -1.394 -1.554; O 4.261 -0.832 -0.431; O 4.738 -2.278 -2.070; H 2.140 -3.029 -2.675; H 3.051 -0.866 -3.388; O 1.555 2.279 0.773; O -2.896 -0.419 -0.073; O -1.326 1.485 2.099; O -1.091 2.006 -1.662; O 2.385 -0.547 1.554; O -0.820 -2.083 1.773; H 1.887 -2.917 -0.424; H 2.721 0.958 -1.959; H 2.486 2.211 0.452; H 1.239 3.180 0.528; H -3.399 0.285 -0.510; H -2.995 -1.219 -0.656; H -1.965 0.882 2.533; H -0.632 1.710 2.762; H -1.673 1.598 -2.347; H -1.640 2.601 -1.110; H 2.674 0.233 2.052; H 3.064 -0.672 0.846; H -0.078 -2.364 2.358; H -1.547 -1.757 2.341; O -2.779 -2.605 -1.668; H -1.978 -2.233 -2.098; H -2.421 -3.256 -1.018; O -1.623 -4.213 0.251; H -1.343 -3.481 0.855; H -2.235 -4.752 0.773; O -3.045 -0.634 2.641; H -3.898 -0.785 3.075; H -3.224 -0.605 1.669; O 2.744 -3.971 0.612; H 2.302 -3.738 1.456; H 3.667 -3.652 0.747; O -2.288 0.493 -3.612; H -1.672 -0.227 -3.314; H -3.177 0.152 -3.433; O 5.269 -2.850 1.109; H 5.250 -2.572 2.037; H 5.030 -2.040 0.593; O 1.059 3.591 -2.459; H 1.032 4.152 -1.662; H 0.315 2.969 -2.295; O 4.115 1.912 -0.169; H 4.850 2.205 0.389; H 4.218 0.934 -0.248; O -2.038 3.546 0.454; H -2.865 3.993 0.688; H -1.895 2.845 1.139; O 0.424 4.709 0.116; H -0.511 4.431 0.273; H 0.581 5.465 0.700; O 1.020 2.037 3.435; H 1.139 2.883 3.892; H 1.352 2.188 2.514; O 1.575 -2.765 2.870; H 1.865 -2.849 3.791; H 1.977 -1.927 2.525"}], "run_times": ["a search by a learned potential (OrbMol-v2, with a cheap continuum), with single points and forces by B3LYP-D4 in C-PCM water in PySCF (31 atoms): 397 s on 8 vCPUs (Intel Xeon).", "relaxation of the likeliest forms by B3LYP-D4 in C-PCM water, in PySCF, 2 runs (14 to 31 atoms): 79 to 2,583 s each on 8 vCPUs (AMD EPYC).", "a search by a learned potential (OrbMol-v2, with a cheap continuum), with single points by B3LYP-D4 in C-PCM water in PySCF (3 atoms): 18 s on 8 vCPUs (AMD EPYC).", "relaxation of the likeliest forms by B3LYP-D4 in C-PCM water, in PySCF (3 atoms): 17 s on 4 vCPUs (AMD EPYC).", "vibrations by B3LYP-D4 in C-PCM water, in PySCF (3 atoms): 5 s on 4 vCPUs (AMD EPYC).", "def2-TZVPD single points in PySCF, in four functionals in SMD water, and in ωB97M-V also in C-PCM and a vacuum, 6 runs (3 to 31 atoms): 11 to 1,413 s each on 4 vCPUs (AMD EPYC, Intel Xeon).", "vibrations by B3LYP-D4 in C-PCM water, in PySCF, 5 runs (14 to 30 atoms): 124 to 1,540 s each on 16 vCPUs (AMD EPYC, Intel Xeon).", "a search of outer waters by a learned potential (OrbMol-v2, with a cheap continuum), 10 runs (50 to 72 atoms): 798 to 2,167 s each on 32 vCPUs (AMD EPYC, Intel Xeon).", "relaxation with outer waters by B3LYP-D4 in C-PCM water, in PySCF, 7 runs (50 to 64 atoms): 811 to 1,693 s each on 16 vCPUs (AMD EPYC, Intel Xeon).", "def2-TZVPD single points in PySCF, in three functionals in SMD water, 5 runs (61 to 66 atoms): 760 to 2,245 s each on 32 vCPUs (AMD EPYC, Intel Xeon).", "vibrations with outer waters by B3LYP-D4 in C-PCM water, in PySCF, 27 runs (50 to 72 atoms): 1,319 to 7,444 s each on 32 vCPUs (AMD EPYC, Intel Xeon).", "a search by a learned potential (OrbMol-v2, with a cheap continuum), with single points by B3LYP-D4 in C-PCM water in PySCF (14 atoms): 129 s on 16 vCPUs (AMD EPYC).", "def2-TZVPD single points in PySCF, in three functionals in SMD water, 3 runs (50 atoms): 1,059 to 1,261 s each on 16 vCPUs (AMD EPYC, Intel Xeon).", "a search by a learned potential (OrbMol-v2, with a cheap continuum), with single points and forces by B3LYP-D4 in C-PCM water in PySCF (42 atoms): 1,453 s on 16 vCPUs (Intel Xeon).", "relaxation of the likeliest forms by B3LYP-D4 in C-PCM water, in PySCF (42 atoms): 2,278 s on 16 vCPUs (AMD EPYC).", "def2-TZVPD single points in PySCF, in four functionals in SMD water, and in ωB97M-V also in C-PCM and a vacuum (42 atoms): 1,203 s on 16 vCPUs (AMD EPYC).", "def2-TZVPD single points in PySCF, in four functionals in SMD water, and in ωB97M-V also in C-PCM and a vacuum, 3 runs (30 to 36 atoms): 1,159 to 1,362 s each on 8 vCPUs (AMD EPYC).", "vibrations by B3LYP-D4 in C-PCM water, in PySCF, 2 runs (33 to 36 atoms): 1,397 to 2,044 s each on 32 vCPUs (AMD EPYC, Intel Xeon).", "relaxation with outer waters by B3LYP-D4 in C-PCM water, in PySCF, 3 runs (66 to 72 atoms): 1,458 to 3,253 s each on 32 vCPUs (AMD EPYC, Intel Xeon).", "def2-TZVPD single points in PySCF, in three functionals in SMD water, 2 runs (69 to 72 atoms): 1,210 to 1,699 s each on 60 vCPUs (AMD EPYC, Intel Xeon)."]}